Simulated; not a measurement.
{"formula": "Ti2V2Ru", "space_group": "I4/mmm", "property": "magnetocrystalline anisotropy and orbital moments", "method": {"name": "r²SCAN with spin–orbit coupling, in the projected form, by second variation, summed by tetrahedra", "program": "dft", "known_error": "On 20 ferromagnetic metals in our tests, given their measured structures and orders, it had the measured easy direction for 16 and the anisotropy constant within a factor of two for 10, but another order can reverse its sign. r²SCAN has no unique form for spins that can tilt. On 60 random magnets with small cells, in the DFT code but with smearing, older PAW data and coarser k-meshes, the spin–orbit part in its multicollinear form, which we trust less, differed from the projected form's by a median of 21%, and had the other sign for 6. In the projected form, second variation came within 10% of self-consistent runs for 56 of the 58 of those that had both."}, "notes": ["In the calculated order, spins are opposed in half of the V–V pairs at 2.63 Å and in all at 3.08 Å. The real crystal's pattern can be another.", "The anisotropy is for 0 K, and includes the dipolar energy. We haven't tested the orbital moments against measurements.", "The remaining notes are on the crystal's structure and ground state.", "r²SCAN can give a metal moments that are too large, or that the real one lacks, and can choose the wrong order.", "r²SCAN's large moments on V made several metals' volumes over 5% too large in our tests."], "caution": "Some of these results are doubtful; see the notes after them.", "values": {"anisotropy_constant_MJ_per_m3": 0.072, "anisotropy_energy_meV_per_magnetic_atom": 0.017, "easy_axis": "c", "hard_axis": "[1 −1 0]", "direction_is_clear_of_the_k_point_error": true, "orbital_moments_μB": {"spins along c": {"V": -0.018}, "spins along [110]": {"V": -0.021}}}, "structure": {"cell": {"a": 3.081, "c": 15.605}, "sites": [["Ti", "4e", 0, 0, 0.4026], ["V", "4e", 0, 0, 0.2027], ["Ru", "2a", 0, 0, 0]], "relaxed_in": "r²SCAN", "starting_structure": "a calculated one from the Alexandria database"}, "ground_state": {"method": "r²SCAN", "program": "dft", "energy_above_hull_meV_per_atom": 0, "magnetic_order": "antiferromagnetic"}, "notes_on_the_results": {"notes": ["Spin–orbit coupling is added to the collinear state by second variation. In r²SCAN the spin moments within atomic spheres are Ti ±0.07, V ±1.53 μB.", "The easiest direction is c. Spins along [110] cost 0.0166 meV per magnetic atom more, and along [1 −1 0], the hardest, 0.0172. The barrier between the first two is K = 0.072 MJ/m³, to within about 0.008 from the k-points and how they are summed. The order has less symmetry than the crystal, and this is for the domain whose spins are reversed by the shortest step along [1 −1 1] and kept by that along [111].", "In meV per magnetic atom, the energy along [110] less that along c is made of −0.0065 from spin–orbit coupling in second variation with smearing, −0.0015 from removing the smearing and +0.0246 from the dipolar fields between the atoms (without a sample's shape). Half the change in each element's spin–orbit energy is Ti +0.0045, V −0.0216, Ru +0.0104. That splits what two elements cause together equally between them, and would add up to the first part if second order were exact.", "Orbital moments are means over a site's atoms, projected on orthogonalised (Löwdin) atomic orbitals, in second variation, and positive where parallel to the atom's spin.", "The elements' parts nearly cancel, so second variation may be far off a self-consistent result.", "The dipolar part is summed over the spin density of the run without spin–orbit coupling. It leaves out each atom's field on itself, taking an atom to be all the points that lie nearest to it. With touching spheres as the atoms, it would be +0.0250 meV per magnetic atom, in place of +0.0246.", "In its projected form, r²SCAN sees the spin density only along the direction that is being tested, so a tilt of the spins away from that direction has no exchange field.", "The finest k-mesh has 2,304 points. The directions' energies are summed on it by tetrahedra, which have no smearing but converge more slowly with the k-mesh. The density, the spin and orbital moments and the elements' shares have a Gaussian smearing of 0.1 eV. The PAW data and the cutoff, of 495 eV, are the defaults of the DFT code.", "The remaining notes are on the crystal's structure and ground state.", "In its magnetic order, a distortion strains the crystal by up to 0.8%, which is averaged out in the structure that is given."]}, "run_times": {"this_property": ["r²SCAN single point (10 atoms, 288 k-points, spin-polarised): 31 s on 4 vCPUs (Intel Xeon).", "NumPy and SciPy, dipolar sum over the spin density: 5 s on 4 vCPUs (Intel Xeon).", "r²SCAN single point with force-theorem magnetic anisotropy, continued from the converged state (10 atoms, 288 k-points, 2,304-point k-mesh for the non-self-consistent bands, spin-polarised): 4.3 min on 4 vCPUs (Intel Xeon).", "Together these used 19 vCPU-minutes."]}}